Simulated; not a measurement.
{"formula": "K4Ce3InS8", "space_group": "R-3m", "property": "Bader charges", "method": {"name": "r²SCAN+rVV10, with Bader's analysis of the density", "program": "our DFT code", "known_error": "In our tests on over 100 crystals, our DFT code's and VASP's mean charges of an element differed by 0.01 e in the median, and by about 0.3 e at most, in perchlorates, where our DFT code's match a calculation with all the electrons."}, "notes": ["Sites are numbered by element in the order of the structure's list, and are given only where an element's atoms differ by 0.05 e or more.", "A Bader charge is not an oxidation state: in a salt it's usually smaller, and in an alloy it also counts how the atoms share the space.", "Our own script averages the atoms' charges, and gives any maximum of the density on a bond between two like atoms of a non-metal or metalloid to those atoms.", "Electrons between the atoms, as in an electride, count as an atom's unless the density has a maximum there.", "The remaining notes are on the crystal's structure and ground state.", "r²SCAN leaves the 4f electron of trivalent Ce at the Fermi level, which can make an insulator a metal. A partly filled 4f shell has several states in r²SCAN, and a calculation can end in one that is up to 0.1 eV per atom above the lowest.", "r²SCAN+rVV10 can give a metal moments that are too large, or that the real one lacks, and can choose the wrong order."], "caution": "The crystal's structure or ground state is in some doubt; see the notes after the results.", "values": {"mean_charges_e": {"K": 0.8, "Ce": 1.89, "In": 1.4, "S": -1.29}, "charges_of_unlike_sites_e": {"S1": -1.33, "S2": -1.27}, "mean_basin_volumes_Å3": {"K": 21.1, "Ce": 20.3, "In": 16.9, "S": 33.6}}, "structure": {"cell": {"a": 8.269, "c": 21.849}, "sites": [["K", "3a", 0, 0, 0], ["K", "9e", 0.5, 0, 0], ["Ce", "9d", 0.5, 0, 0.5], ["In", "3b", 0, 0, 0.5], ["S", "6c", 0, 0, 0.2373], ["S", "18h", 0.1732, 0.8268, 0.0979]], "relaxed_in": "r²SCAN+rVV10", "starting_structure": "a calculated one from the Alexandria database"}, "ground_state": {"method": "r²SCAN+rVV10", "program": "our DFT code", "energy_above_hull_meV_per_atom": 39, "magnetic_order": "ferromagnetic", "kind_of_order_is_decided_in_this_method": false}, "notes_on_the_results": {"notes": ["The remaining notes are on the crystal's structure and ground state.", "The magnetic order is undecided, since the lowest states are too close to rank with confidence."]}, "run_times": {"this_property": ["Our DFT code, r²SCAN+rVV10 single point with Bader charges (16 atoms, 8×8×8 k-mesh, spin-polarised): 2.3 min on 16 vCPUs (Intel Xeon)."]}}